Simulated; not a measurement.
{"formula": "C2H10N2O6P2Zn2", "space_group": "P2_1/c", "property": "refractive index and optical absorption", "method": {"name": "r²SCAN+rVV10 by independent particles, moved to HSE06's gap, without excitons, local fields, phonons or spin–orbit coupling", "program": "dft", "known_error": "In our tests on 54 crystals with direct gaps over 1.2 eV, it missed the refractive index measured below the gap by 3% on average, while Abbe numbers were about a quarter too high, and absorption near the edge was often only half the measured."}, "notes": ["The onsets share the error of HSE06's gap. In our tests on 19 crystals other than halides to which it gave over 6 eV, HSE06 missed the measured gap, mostly an edge of absorption, by 0.65 eV on average, and was usually too narrow.", "Coordinates of k are in the reciprocal axes of the conventional cell.", "The remaining notes are on the crystal's structure and ground state.", "The gap in r²SCAN+rVV10 is typically 20 to 30% too narrow, by our tests."], "values": {"refractive_index_at_long_wavelengths": 1.59, "electronic_permittivity": 2.52, "refractive_index_at_589_nm": 1.6, "refractive_index_at_589_nm_by_polarisation": {"at 17° from c": 1.59, "at 46° from a": 1.61, "along b": 1.61}, "birefringence_at_long_wavelengths": 0.021, "birefringence_at_589_nm": 0.021, "abbe_number": 67, "onset_of_direct_absorption_at_1_per_μm_eV": 7.28, "onset_above_band_gap_eV": 0.18, "onset_of_direct_absorption_at_10_per_μm_eV": 7.42, "direct_absorption_at_589_nm_per_μm": 0, "efficiency_of_an_ideal_solar_cell_0.5_μm_thick_by_direct_absorption_percent": 0.0}, "structure": {"cell": {"a": 5.862, "b": 10.889, "c": 8.49, "beta": 118.88}, "sites": [["N", "4e", 0.1849, 0.1095, 0.4292], ["H", "4e", 0.0888, 0.1873, 0.4328], ["H", "4e", 0.1505, -0.0002, 0.7054], ["H", "4e", 0.141, 0.5818, 0.9278], ["H", "4e", 0.3524, 0.1076, 0.5506], ["H", "4e", 0.3836, 0.6423, 0.463], ["Zn", "4e", 0.276, 0.1203, 0.2317], ["C", "4e", 0.0305, 0.0005, 0.4224], ["P", "4e", 0.3071, 0.6541, 0.5958], ["O", "4e", 0.0101, 0.6658, 0.4998], ["O", "4e", 0.4042, 0.5404, 0.7151], ["O", "4e", 0.433, 0.7304, 0.2047]], "relaxed_in": "r²SCAN+rVV10", "starting_structure": "a measured one from the Crystallography Open Database"}, "ground_state": {"method": "r²SCAN+rVV10", "program": "dft", "energy_above_hull_meV_per_atom": 76, "magnetic_order": "none"}, "notes_on_the_results": {"notes": ["Every transition is moved up by 1.32 eV, which makes the least direct gap 7.15 eV, as in HSE06. The band gap in HSE06 is 7.10 eV, and without phonons nothing is absorbed between the two.", "The transition across r²SCAN+rVV10's least direct gap, at a point near k = (0.21, 0, −0.3), is weak: its Kane energy 2|p|²/m is 0.13 eV, as a mean over polarisations. The first transition at that point whose mean Kane energy is 1 eV or more lies 0.95 eV higher.", "Some polarisation reaches 1 per μm at 7.17 eV, and at 7.33 eV all of them do, a spread of 0.16 eV. The first polarisation lies along b and the last at 56° from c, 90° apart."]}, "run_times": {"this_property": ["HSE06 single point with band energies (48 atoms, 12 k-points, bands at 8 k-points): 41 s on 16 vCPUs (AMD EPYC).", "r²SCAN+rVV10 single point with independent-particle optics, 2 runs (48 atoms, 40 k-points): 26 s (1 k-point for the optics, 84 empty bands) and 5.4 min (123 empty bands) on 16 vCPUs (AMD EPYC).", "Together these used 1.7 vCPU-hours."]}}